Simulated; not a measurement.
{"step": "AlHCl* → AlH* + Cl*", "face": "Al₃Ti(110)", "about": "Part of a network of reactions for the thermal atomic layer deposition of Al3Ti on itself. The slab was cut from the crystal at rev-vdW-DF2's lattice (a = 3.833, c = 8.610 Å), and is 8.1 Å thick, with its lowest 57% of atoms held and Al outermost. In rev-vdW-DF2 it had the lowest surface energy of 23 endings of 9 low-index faces that aren't polar, each in its smallest cell, at chemical potentials midway between those of the film's equilibria with its two neighbouring solids. In rev-vdW-DF2's tests of this slab with Cl, CO and an adatom, a finer k-mesh than the energies' moved an energy of adsorption by up to 0.03 eV (1.9%), a wider cell (where the site was the same) by 0.007 eV (0.5%), and more held layers by 0.07 eV (4.5%), where the percentages are of those energies' mean size.", "method": "Plane-wave PAW DFT in our DFT code. rev-vdW-DF2 made the structures and vibrations, from starts that learned potentials proposed, and r²SCAN+rVV10, optB88-vdW and RPBE are single points on those structures. optB88-vdW is close kin to rev-vdW-DF2, so their agreement shows little, and RPBE has no dispersion, so it binds large fragments too weakly. A star marks what is adsorbed. Each fragment is alone in its cell on a clean face, where a film that grows is crowded and rough. Energies are electronic, with no zero-point energy unless they say so. The slab is Al66Ti18, with its lowest 48 atoms held, in a cell of 1.40 nm² by 25 Å, with a dipole correction. Its k-mesh is 2×2 shifted for structures and 3×3 shifted for energies, which are extrapolated from a Gaussian smearing of 0.2 eV. Each energy had a search for lower electronic states. rev-vdW-DF2's also tested for a magnet, and the other methods have spin only where it found one. Wavenumbers are with the slab held still, so by the reduced mass the stretch of a bond to one of its atoms is too low, by up to about half where that atom is much the lighter. Reactants and products are each at their lowest found, and apart, from runs that aren't among those timed here. Atoms count as bonded within 1.22 times the sum of their covalent radii plus 0.1 Å, and hollows of different stacking aren't told apart.", "search": "The learned potential PET-MAD began 18 scans and 40 guesses with the bonds half made, and refined the lowest, which it also tried at 24 other places. Another learned potential climbed from 32 copies of the lowest tops. DFT tried 2 of the lowest paths, and a lower one may exist. Moves between sites and conformers are taken to be faster than the step. One calculator jumped between all these structures, which is the likely cause of any warning on its trajectory's energy.", "known_errors": ["Against 15 barriers of small molecules on Ru, Rh, Ir and NiAl, derived from measurements (three are those of functionals that match molecular beams, one of them RPBE), the mean absolute error was 0.41 eV (46% of the mean size) in rev-vdW-DF2, 0.50 (55%) in r²SCAN+rVV10, 0.35 (39%) in optB88-vdW and 0.16 (18%) in RPBE. On average rev-vdW-DF2 put the 7 from the gas 0.56 eV (77%) too low, the 5 splittings on the surface 0.29 eV (31%) too low and the 3 recombinations 0.28 eV (22%) too high. In rev-vdW-DF2, 29 differences between them of over 0.2 eV (0.87 on average) were 58% off, and 86% had the right sign. So rev-vdW-DF2 missed our pass mark (0.2 eV and 25%, with differences under 50% off and 85% right in sign). RPBE met it. Trends between faces are barely tested. No measured case had a halogen, a precursor or a large ligand, or was on Mo or a silicide.", "In all 26 whole reactions that were checked against tabulated enthalpies (of metal halides, carbonyls and RuO₄), all four methods put the way from the gaseous precursor to the film too far uphill, by a mean 1.6 to 1.9 eV a molecule (47% to 57% of the mean size). Their spread doesn't show this error, and how it's shared among the steps is unknown.", "A random 162 steps were searched again on PET-MAD alone, about three times as hard and from another seed. In rev-vdW-DF2 its top was over 0.1 eV lower (about 14% of a typical barrier) in 24, and that much higher in 11. Only 10 of the lower ones were converged saddles that lead to the products, and those were at most 0.5 eV lower.", "As a test of the program alone, VASP made r²SCAN+rVV10 single points on the same structures for 1099 steps of smaller fragments without spin. Its barriers differed from our DFT code's by a mean 0.004 eV (0.6% of their mean size), and by at most 0.03."], "outcome": "The top is a saddle that was converged on DFT's forces, with a negative curvature along its mode. DFT relaxations from its two sides gave the structures before and after it. Those could stop at 0.05 eV/Å, so either may be a shelf and no true minimum.", "top_above_the_reactants_eV": {"rev-vdW-DF2": 0.3, "r²SCAN+rVV10": 0.39, "optB88-vdW": 0.3, "RPBE": 0.39, "range": "0.09 eV, 26% of their mean size (0.09 eV without RPBE)"}, "reaction_energy_eV": {"rev-vdW-DF2": 0.3, "r²SCAN+rVV10": 0.36, "optB88-vdW": 0.3, "RPBE": 0.36, "range": "0.06 eV, 18% of their mean size (0.06 eV without RPBE)", "signs": "agree"}, "rates": {"about": "By transition-state theory, at kT/h over the highest in free energy of the top and the two sides, with no tunnelling, diffusion or count of equivalent paths. Where two fragments meet, a constant is per site, and is to be multiplied by both coverages. The adsorbate's atoms vibrate harmonically on a rigid slab, with imaginary modes and those under 50 cm⁻¹ raised to that, which understates the entropy of what is loosely bound.", "°C": [200, 300, 400], "forward": {"rev-vdW-DF2_zero_point_change_to_the_top_eV": -0.03, "rev-vdW-DF2_prefactor_over_the_top_at_300_°C_per_s": "4.6e+12", "log10_rate_constant_per_s": {"rev-vdW-DF2": [9.7, 10.3, 10.7], "r²SCAN+rVV10": [8.8, 9.5, 10.0], "optB88-vdW": [9.7, 10.3, 10.7], "RPBE": [8.8, 9.5, 10.1], "range": [0.9, 0.8, 0.7], "range_without_RPBE": [0.9, 0.8, 0.7]}}, "backward": {"rev-vdW-DF2_zero_point_change_to_the_top_eV": 0.0, "rev-vdW-DF2_prefactor_over_the_top_at_300_°C_per_s": "2.2e+12", "log10_rate_constant_per_s": {"rev-vdW-DF2": [12.3, 12.3, 12.3], "r²SCAN+rVV10": [12.0, 12.0, 12.1], "optB88-vdW": [12.3, 12.3, 12.3], "RPBE": [12.1, 12.1, 12.1], "range": [0.3, 0.3, 0.2], "range_without_RPBE": [0.3, 0.3, 0.2]}}}, "in_rev-vdW-DF2": {"apart": {"AlHCl*": "Al to 4 Al and 1 Ti; H to 1 Al", "AlH*": "Al to 4 Al and 1 Ti", "Cl*": "Cl to 2 Al"}, "along_the_path": {"before": {"eV_against_the_top_on_the_structures_mesh": -0.26, "parting_Al1–Cl2_Å": 2.37, "bonded": "Al to 4 Al and 1 Ti; Cl to 1 Al"}, "top": {"eV_against_the_top_on_the_structures_mesh": 0.0, "parting_Al1–Cl2_Å": 3.21, "bonded": "Al to 4 Al and 1 Ti; Cl to 2 Al"}, "after": {"eV_against_the_top_on_the_structures_mesh": -0.04, "parting_Al1–Cl2_Å": 3.64, "bonded": "Al to 4 Al and 1 Ti; Cl to 2 Al"}}, "at_the_top": {"bonds_to_the_slab_Å": {"Al1–Ti(s)": [2.58], "Al1–Al(s)": [2.87, 2.88, 2.92, 2.94], "Cl2–Al(s)": [2.29, 2.81]}, "own_bonds_Å": {"Al1–H3": 1.59}, "bader_charge_e": -0.9, "bader_charges_e": {"Al1": 0.62, "Cl2": -0.84, "H3": -0.69}, "work_function_eV": {"clean": 4.3, "with_it": 4.59}, "d_band_centre_of_the_bonded_atoms_when_clean_eV": 1.23, "largest_move_of_a_slab_atom_Å": 0.09, "wavenumbers_cm-1": "67i 59 85 162 235 262 371 429 1848", "structure_Å": "Al1 0.00 0.00 1.29; Cl2 2.40 -1.96 2.15; H3 -0.26 0.06 2.86; Ti(s) 0.10 -0.03 -1.29; Al(s) -1.29 -2.22 -0.02; Al(s) 1.49 2.15 -0.01; Al(s) 1.48 -2.22 0.06; Al(s) -1.30 2.19 -0.03; Al(s) 4.21 -2.18 0.01"}}, "run_times": ["a search for a fragment's poses with the learned potential PET-MAD (87 atoms): 127 s on 16 vCPUs (AMD EPYC).", "a search for a step's saddles with the learned potential PET-MAD (87 atoms): 515 s on 16 vCPUs (AMD EPYC).", "rev-vdW-DF2 search for a saddle and its ends in our DFT code, with the learned potential PET-MAD choosing the steps (87 atoms): 1,786 s on 16 vCPUs (Intel Xeon).", "rev-vdW-DF2 relaxation of a slab in our DFT code (84 atoms): 22 s on 16 vCPUs (AMD EPYC).", "rev-vdW-DF2 single point on a slab in our DFT code, with a search for lower electronic states, 3 runs (84 to 87 atoms): 16 to 263 s each on 16 vCPUs (AMD EPYC).", "r²SCAN+rVV10 single point on a slab in our DFT code, with a search for lower electronic states, 2 runs (84 to 87 atoms): 87 to 265 s each on 16 vCPUs (AMD EPYC, Intel Xeon).", "optB88-vdW single point on a slab in our DFT code, with a search for lower electronic states, 2 runs (84 to 87 atoms): 23 to 35 s each on 16 vCPUs (AMD EPYC).", "RPBE single point on a slab in our DFT code, with a search for lower electronic states, 2 runs (84 to 87 atoms): 21 to 47 s each on 16 vCPUs (AMD EPYC).", "searches for saddles and their ends with a learned potential, and not DFT (87 atoms): 26 s on one shared H100.", "rev-vdW-DF2 force constants of an adsorbate by finite differences in our DFT code (87 atoms): 368 s on 16 vCPUs (Intel Xeon)."]}